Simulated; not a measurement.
{"step": "Ir(MeCp)(cod)* → Ir(MeCp)* + cod*", "covered_by": "NH*, 9 in the cell, or 5.6 a nm²", "abbreviations": {"MeCp": "methylcyclopentadienyl, C6H7", "cod": "1,5-cyclooctadiene, C8H12"}, "face": "Ir(111)", "about": "Part of a network of reactions for the thermal atomic layer deposition of Ir on itself. In rev-vdW-DF2's tests of this slab with Cl, CO and an adatom, a finer k-mesh than the energies' moved an energy of adsorption by up to 0.02 eV (1.0%), a wider cell (where the site was the same) by 0.05 eV (2.3%), and more held layers by 0.06 eV (2.9%), where the percentages are of those energies' mean size.", "method": "Plane-wave PAW DFT in our DFT code. rev-vdW-DF2 made the structures and vibrations, from starts that learned potentials proposed, and r²SCAN+rVV10, optB88-vdW and RPBE are single points on those structures. optB88-vdW is close kin to rev-vdW-DF2, so their agreement shows little. RPBE has no dispersion, so it binds large fragments too weakly, to the slab and to each other. A star marks what is adsorbed. Energies are electronic, with no zero-point energy unless they say so. PET-MAD ran with D3 dispersion. The slab is Ir150, with its lowest 100 atoms held, in a cell of 1.61 nm² by 32.5 Å, with a dipole correction. Its k-mesh is 2×2 shifted for structures and 3×3 shifted for energies, which are extrapolated from a Gaussian smearing of 0.2 eV. Each energy had a search for lower electronic states. rev-vdW-DF2's also tested for a magnet, and the other methods have spin only where it found one. In a bond or a structure the slab's atoms are marked (s) and the layer's (l), and z is from the slab's highest atom under the layer alone. Atoms count as bonded within 1.22 times the sum of their covalent radii plus 0.1 Å, and hollows of different stacking aren't told apart. Wavenumbers are with the slab held still, so by the reduced mass the stretch of a bond to one of its atoms is too low, by up to about half where that atom is much the lighter. The layer is held still too, so the stretch of a heavy atom's bond to one of its light atoms can be several times too low. The layer's copies are spectators, and whatever the equation names is added to them. Every structure has that same count, which stay whole on the slab but are arranged anew, and its energy is taken against the layer alone, as its own search arranged it, which needn't be the lowest way. What is added can squeeze the spectators into the rest of a small cell, which can cost more than on a wide face at this coverage. Only a metal atom that is added, bare or in a complex, may bond to spectators, and not if one of its ligands is their like. Any other bond to one counts as another species, and so as another step. Whether such a layer would form, or last at a process's temperature, isn't tested here. Each reactant and product is at its lowest found, in a cell of its own with the whole layer. But Ir(MeCp)(cod)* was sought by landing the free molecule, so a lower form may lie behind a barrier. A path may pass through such a form, and the values still count from the given one.", "the_layer_alone_in_rev-vdW-DF2": {"copies_by_their_bonds": {"N to 3 Ir": 9}}, "search": "The learned potential PET-MAD began 64 scans, tried tops in 160 further arrangements of the spectators, and refined the lowest. DFT tried 2 of its lowest paths, and a lower one may exist. Moves between sites, of the spectators too, are taken to be faster than the step.", "known_errors": ["Against 15 barriers of small molecules on Ru, Rh, Ir and NiAl, derived from measurements (three are those of functionals that match molecular beams, one of them RPBE), the mean absolute error was 0.41 eV (46% of the mean size) in rev-vdW-DF2, 0.50 (55%) in r²SCAN+rVV10, 0.35 (39%) in optB88-vdW and 0.16 (18%) in RPBE. On average rev-vdW-DF2 put the 7 from the gas 0.56 eV (77%) too low, the 5 splittings on the surface 0.29 eV (31%) too low and the 3 recombinations 0.28 eV (22%) too high. In rev-vdW-DF2, 29 differences between them of over 0.2 eV (0.87 on average) were 58% off, and 86% had the right sign. So rev-vdW-DF2 missed our pass mark (0.2 eV and 25%, with differences under 50% off and 85% right in sign). RPBE met it. Trends between faces are barely tested. No measured case had a halogen, a precursor or a large ligand, or was on Mo or a silicide.", "In all 26 whole reactions that were checked against tabulated enthalpies (of metal halides, carbonyls and RuO₄), all four methods put the way from the gaseous precursor to the film too far uphill, by a mean 1.6 to 1.9 eV a molecule (47% to 57% of the mean size). Their spread doesn't show this error, and how it's shared among the steps is unknown.", "That check is of clean faces. Among spectators only two values were checked, water's binding among O on Ru and CO's barrier to burning among O on Rh (with 0.44 of a layer, against the measured 0.5), and the mean absolute error was 0.18 eV (20% of the mean size) in rev-vdW-DF2, 0.33 (37%) in r²SCAN+rVV10, 0.18 (21%) in optB88-vdW and 0.27 (30%) in RPBE. These are too few for a pass.", "A lower arrangement may exist. A fragment that is no step's reactant has seldom had such a start.", "Of 161 random states and tops on covered faces, a search twice as long from another seed found one lower by over 0.1 eV for 29 (18%), by 1.12 eV at most, and only a higher one for 25. It found one for 1 of the 2 that had none.", "In 14 random cases with no spin in the narrower cells, VASP's r²SCAN+rVV10 gave the saddles' heights over their two ends within 0.008 eV of this program's on average (1.0% of their mean size), and 0.04 eV at worst."], "outcome": "On the lowest proposed path DFT couldn't converge this step's saddle, so the barrier is only an estimate, which may be too high or too low. The top is no stationary point: DFT relaxed it with its reacting coordinates held where PET-MAD's path was highest, and with springs on any other bond within the adsorbate that was about to part. Its distances from the slab were held too, as a first relaxation slid away from that point or was otherwise unsound. ", "top_above_the_reactants_eV": {"clean": {"rev-vdW-DF2": 1.68, "r²SCAN+rVV10": 1.67, "optB88-vdW": 1.69, "RPBE": 2.18}}, "top_above_the_free_molecule_eV": {"clean": {"rev-vdW-DF2": 0.39, "r²SCAN+rVV10": 0.03, "optB88-vdW": 0.32, "RPBE": 2.62}}, "in_rev-vdW-DF2": {"apart": {"Ir(MeCp)(cod)*": "no bond to the slab"}, "at_the_top": {"bonds_to_the_slab_Å": "none, and the nearest contact is 2.46 Å", "own_bonds_Å": {"Ir1–C6": 2.26, "C2–C6": 1.5, "Ir1–C7": 2.29, "C6–C7": 1.42, "Ir1–C9": 2.31, "C7–C9": 1.44, "Ir1–C11": 2.19, "C9–C11": 1.42, "Ir1–C13": 2.12, "C6–C13": 1.45, "C11–C13": 1.46, "C15–C17": 1.34, "C17–C19": 1.5, "C19–C22": 1.54, "Ir1–C25": 2.09, "C22–C25": 1.52, "Ir1–C27": 2.07, "C25–C27": 1.46, "C27–C29": 1.52, "C15–C32": 1.5, "C29–C32": 1.53}, "bader_charge_e": -0.06, "bader_charges_e": {"Ir1": 0.41, "C2": 0.04, "C6": -0.07, "C7": -0.12, "C9": -0.11, "C11": -0.09, "C13": -0.1, "C15": -0.04, "C17": -0.04, "C19": 0.06, "C22": 0.06, "C25": -0.15, "C27": -0.17, "C29": 0.05, "C32": 0.05}, "work_function_eV": {"the_layer_alone": 3.59, "with_it": 3.69}, "wavenumbers_cm-1": "29i 16 24 35 38 55 64 74 93 125 148 161 188 202 220 267 280 290 304 315 332 365 386 433 482 517 551 559 602 612 673 693 727 763 786 793 812 819 825 839 853 867 881 904 951 968 981 983 988 990 1001 1014 1023 1044 1050 1099 1144 1176 1192 1201 1212 1220 1231 1268 1291 1308 1313 1317 1331 1341 1351 1352 1365 1373 1394 1402 1427 1431 1435 1455 1459 1459 1671 2735 2866 2881 2883 2897 2898 2905 2913 2928 2943 2968 2991 3002 3003 3026 3058 3119 3132 3141", "to_the_nearest_spectators_Å": ["H3–H(l) 2.02", "C25–H(l) 2.63", "Ir1–H(l) 2.79"]}}, "notes": ["Ir(MeCp)(cod)* is bound differently on the clean face (C to 1 Ir), so the two faces' values are of unlike states.", "On the clean face, the reactants are still whole on both sides of the saddle, so it only changes how they're bound.", "In RPBE the reactant lies above the free molecule at this structure, so barriers and rates from that state mean little there."], "run_times": ["a search for a fragment's layers with the learned potential PET-MAD (200 atoms): 5,851 s on 16 vCPUs (AMD EPYC).", "anneals by molecular dynamics, and relaxations with a learned potential, and not DFT (168 atoms): 184 s on one shared H100.", "relaxations with a learned potential, and not DFT (168 atoms): 2 s on one shared H100.", "rev-vdW-DF2 relaxation of a slab in our DFT code, 5 runs (168 atoms): 182 to 295 s each on 16 vCPUs (AMD EPYC).", "a run of our DFT code that needed more memory, 2 runs (168 atoms): 299 to 315 s each on 16 vCPUs (AMD EPYC).", "rev-vdW-DF2 single point on a slab in our DFT code, with a search for lower electronic states, 3 runs (168 to 202 atoms): 1,018 to 1,170 s each on 32 vCPUs (AMD EPYC, Intel Xeon).", "a search for a fragment's poses with the learned potential PET-MAD (184 atoms): 1,918 s on 16 vCPUs (AMD EPYC).", "a search for a step's saddles with the learned potential PET-MAD, 2 runs (184 to 202 atoms): 12,967 to 13,640 s each on 16 vCPUs (AMD EPYC, Intel Xeon).", "a search for a fragment's poses among spectators with the learned potential PET-MAD (202 atoms): 814 s on 16 vCPUs (AMD EPYC).", "rev-vdW-DF2 search for a saddle and its ends in our DFT code, with the learned potential PET-MAD choosing the steps (202 atoms): 38,642 s on 16 vCPUs (Intel Xeon).", "r²SCAN+rVV10 single point on a slab in our DFT code, with a search for lower electronic states (168 atoms): 865 s on 16 vCPUs (AMD EPYC).", "optB88-vdW single point on a slab in our DFT code, with a search for lower electronic states (168 atoms): 313 s on 16 vCPUs (AMD EPYC).", "RPBE single point on a slab in our DFT code, with a search for lower electronic states (168 atoms): 285 s on 16 vCPUs (AMD EPYC).", "rev-vdW-DF2 single point on a slab in our DFT code, with a search for lower electronic states (168 atoms): 105 s on 16 vCPUs (AMD EPYC).", "rev-vdW-DF2 relaxation of a held top in our DFT code, with the learned potential PET-MAD choosing the steps (202 atoms): 319 s on 16 vCPUs (Intel Xeon).", "r²SCAN+rVV10 single point on a slab in our DFT code, with a search for lower electronic states (202 atoms): 474 s on 32 vCPUs (AMD EPYC).", "optB88-vdW single point on a slab in our DFT code, with a search for lower electronic states (202 atoms): 313 s on 32 vCPUs (Intel Xeon).", "RPBE single point on a slab in our DFT code, with a search for lower electronic states (202 atoms): 135 s on 32 vCPUs (AMD EPYC).", "rev-vdW-DF2 force constants of an adsorbate by finite differences in our DFT code, 6 runs (202 atoms): 2,439 to 7,218 s each on 16 vCPUs (Intel Xeon)."]}